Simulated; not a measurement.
{"formula": "CeCu2Ge2", "space_group": "I4/mmm", "property": "relaxed structure and formation energy", "method": {"name": "r²SCAN", "program": "dft", "known_error": "On alloys and other crystals with few anions or none in our tests, it missed measured formation enthalpies by 0.05 eV per atom and volumes by 1.5% on average."}, "notes": ["A learned potential took the relaxation's first steps, and DFT finished it. No distortion of lower symmetry was looked for, except any that an order of spins or orbitals brings, so the crystal may be unstable against one.", "The hull is built from a list of measured and predicted phases of these elements, in the same method. Most of those were relaxed by a learned potential and then loosely by DFT, which in a few left the potential's cell as it was.", "In our tests the cohesive energies of 22 transition metals missed by 0.4 eV per atom on average, and a compound carries its elements' errors in proportion.", "The states at the Fermi level are averaged over about 0.1 eV.", "The formation energy is relative to fcc Ce, fcc Cu and diamond Ge.", "r²SCAN leaves the 4f electron of trivalent Ce at the Fermi level, which can make an insulator a metal. A partly filled 4f shell has several states in r²SCAN, and a calculation can end in one that is up to 0.1 eV per atom above the lowest.", "r²SCAN can give a metal moments that are too large, or that the real one lacks, and can choose the wrong order.", "The moment on Ce is the spin alone, without the orbital moment, which opposes the spin and is usually larger."], "caution": "Some of these results are doubtful; see the notes after them.", "structure": {"cell": {"a": 4.145, "c": 10.219}, "sites": [["Ce", "2a", 0, 0, 0], ["Cu", "4d", 0, 0.5, 0.25], ["Ge", "4e", 0, 0, 0.3769]], "relaxed_in": "r²SCAN", "before_relaxation": {"source": "a calculated one from the Materials Project", "space_group": "I4/mmm", "cell": {"a": 4.157, "c": 10.125}, "sites": [["Ce", "2a", 0, 0, 0], ["Cu", "4d", 0, 0.5, 0.25], ["Ge", "4e", 0, 0, 0.3762]]}}, "values": {"formation_energy_eV_per_atom": -0.569, "energy_above_hull_meV_per_atom": 0, "cohesive_energy_eV_per_atom": 4.47, "band_gap_eV": 0.0, "states_at_fermi_level_per_eV_per_atom": 0.31, "unenhanced_sommerfeld_coefficient_mJ_per_K2_per_mol_of_atoms": 0.74, "density_g_per_cm3": 7.8, "volume_Å3_per_atom": 17.56, "magnetic_order": "antiferromagnetic", "kind_of_order_is_decided_in_this_method": true, "net_moment_μB_per_formula_unit": 0.0, "dimensions_of_bonding": 3, "is_polar": false, "nearest_neighbours_Å": {"Cu–Ge": 2.45, "Ce–Ge": 3.19}, "neighbours": {"Ce": "8 Ge at 3.19 Å and 8 Cu at 3.29 Å", "Cu": "4 Ge at 2.45 Å, 4 Cu at 2.93 Å and 4 Ce at 3.29 Å", "Ge": "4 Cu at 2.45 Å, 1 Ge at 2.52 Å and 4 Ce at 3.19 Å"}, "lowest_mixture_of_other_formulas": [{"formula": "CeCuGe2", "space_group": "Cmcm", "share_of_atoms": 0.8, "formation_energy_eV_per_atom": -0.619, "structure_is_from": "the Materials Project"}, {"formula": "Cu", "share_of_atoms": 0.2}], "energy_above_that_mixture_meV_per_atom": -74}, "measured": ["The measured magnetic order of its Ce atoms is antiferromagnetic, in a spiral with k = (0.285, 0.285, 0.54), at 1.5 K, by neutron scattering, on a single crystal (Singh et al., arXiv:1204.4375, 2012).", "The measured ordered moment of its Ce atoms is 1.05 μB, in an incommensurate, amplitude-modulated structure, at 1.6 K, by neutron diffraction (quoted by Krimmel and Loidl, Physica B, 1997). In Ce the orbital moment opposes the spin and is often the larger, so the measured moment can't be compared with a calculated spin, and any nearness of the two is chance.", "The measured Néel temperature of its Ce atoms is 4.2 K, from the magnetisation, on a polycrystal (Liu et al., Scientific Reports, 2016).", "The measured Sommerfeld coefficient is 100 mJ/K² per mole of formula units, in the antiferromagnetic state, towards 0 K (quoted by Böhm et al., Journal of Magnetism and Magnetic Materials, 1988).", "A real order can be non-collinear, or repeat over a longer distance than any of the few arrangements that are calculated.", "An ordered moment that is measured by neutrons includes the orbital part, and in an antiferromagnet is lowered by zero-point fluctuations of the spins, while a calculated one is the spin within a sphere.", "Measured: Sommerfeld coefficient 20 mJ/(K²·mol of atoms)."], "notes_on_the_results": {"notes": ["Learned potentials relaxed some other structures of this formula and put them higher, and DFT didn't calculate them, so one may still be lower. The nearest is in space group P4/nmm, and is estimated to lie about 30 meV per atom higher.", "The relaxed crystal is itself among the listed phases, one from the Materials Project, and the Materials Project or the COD lists a sample in its space group."]}, "run_times": {"relaxation_and_ground_state": ["r²SCAN single point, 6 runs: from 16 s (5 atoms, 512 k-points, light settings) to 3.0 min (10 atoms, 256 k-points, spin-polarised, light settings) on 4 vCPUs, summing to 6.2 min.", "r²SCAN single point, 4 runs (10 atoms, spin-polarised): from 34 s (256 k-points, light settings) to 6.3 min (480 k-points) on 16 vCPUs (AMD EPYC), summing to 11 min.", "r²SCAN relaxation (5 atoms, 512 k-points, spin-polarised, 5 steps): 2.2 min on 4 vCPUs (Intel Xeon).", "r²SCAN relaxation, 2 runs (10 atoms, 240 k-points, spin-polarised): 85 s (5 steps) and 18 min (6 steps) on 16 vCPUs (AMD EPYC).", "r²SCAN relaxation (10 atoms, 480 k-points, spin-polarised, 5 steps): 13 min on 32 vCPUs (AMD EPYC).", "r²SCAN relaxation, with its SCF unconverged, 2 runs (10 atoms, spin-polarised): 1.8 min (240 k-points) and 3.7 min (480 k-points) on 16 vCPUs (AMD EPYC).", "r²SCAN single point with band energies (10 atoms, 480 k-points, bands at 314 k-points, spin-polarised): 2.3 min on 16 vCPUs (AMD EPYC).", "Together these used 17 vCPU-hours."]}}